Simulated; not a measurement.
{"formula": "Ba2YAlTe5", "space_group": "Cmc2_1", "property": "Bader charges", "method": {"name": "r²SCAN+rVV10, with Bader's analysis of the density", "program": "our DFT code", "known_error": "In our tests on over 100 crystals, our DFT code's and VASP's mean charges of an element differed by 0.01 e in the median, and by about 0.3 e at most, in perchlorates, where our DFT code's match a calculation with all the electrons."}, "notes": ["Sites are numbered by element in the order of the structure's list, and are given only where an element's atoms differ by 0.05 e or more.", "A Bader charge is not an oxidation state: in a salt it's usually smaller, and in an alloy it also counts how the atoms share the space.", "Our own script averages the atoms' charges, and gives any maximum of the density on a bond between two like atoms of a non-metal or metalloid to those atoms.", "The values leave out spin–orbit coupling.", "The remaining notes are on the crystal's structure and ground state.", "The gap in r²SCAN+rVV10 is typically 20 to 30% too narrow, by our tests.", "With spin–orbit coupling a gap in r²SCAN+rVV10 is usually too narrow, so it needn't be nearer the real one than the gap without."], "structure": {"cell": {"a": 4.471, "b": 20.104, "c": 14.213}, "sites": [["Ba", "4a", 0, 0.1215, 0], ["Ba", "4a", 0, 0.126, 0.3597], ["Y", "4a", 0, 0.2034, 0.6604], ["Al", "4a", 0, 0.4393, 0.2617], ["Te", "4a", 0, 0.0429, 0.6563], ["Te", "4a", 0, 0.2972, 0.0162], ["Te", "4a", 0, 0.3122, 0.3151], ["Te", "4a", 0, 0.3515, 0.6787], ["Te", "4a", 0, 0.5011, 0.4199]], "relaxed_in": "r²SCAN+rVV10", "starting_structure": "a calculated one from the Alexandria database"}, "values": {"mean_charges_e": {"Ba": 1.41, "Y": 1.86, "Al": 1.94, "Te": -1.33}, "charges_of_unlike_sites_e": {"Te1": -1.32, "Te2": -1.29, "Te3": -1.38, "Te4": -1.3, "Te5": -1.34}, "mean_basin_volumes_Å3": {"Ba": 28.4, "Y": 16.6, "Al": 8.9, "Te": 47.4}}, "ground_state": {"method": "r²SCAN+rVV10", "program": "our DFT code", "energy_above_hull_meV_per_atom": 0, "magnetic_order": "none"}, "run_times": {"this_property": ["Our DFT code, r²SCAN+rVV10 single point with Bader charges (18 atoms, 81 k-points): 21 s on 16 vCPUs (AMD EPYC)."]}}